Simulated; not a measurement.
{"property": "adsorption energy beyond DFT", "adsorbate": "InMe3", "adsorbate_name": "trimethylindium", "adsorbate_formula": "C3H9In", "surface": "bare Cu(111)", "series": ["Adsorption of compounds of In on bare Cu(111), changing the ligands", "Adsorption of the compounds MMe3 on bare Cu(111), changing the central atom M", "Adsorption of InMe3 on the close-packed faces of bare metals, changing the metal", "Adsorption of InMe3 on bare Cu, changing the face", "Adsorption of InMe3 on the metals, nitrides and oxides that meet in selective deposition, changing the surface"], "definition": "The energy of the slab with one adsorbate, less those of the relaxed clean slab and the free adsorbate, so that a negative one means binding. It has no zero-point, thermal or spin–orbit term.", "slab": "The slab was cut from the bulk crystal, with 4 atomic layers. The lowest 2 are held at the bulk's places. Its cell has 64 Cu, and one adsorbate on one side, which is 1.14 per nm².", "structures": "A value beyond DFT is from single points on r²SCAN+rVV10's lattice and structures, and not at its own minimum. The structure with the adsorbate is the lowest found in which it stays whole, from poses that learned potentials proposed. Its In is bonded to 3 Cu of the surface, in a hollow with an atom of the next layer beneath it.", "methods": {"RPA": "Exact exchange and the RPA's correlation on PBEsol's orbitals, with PAW, cutoffs of 570 eV for the orbitals and 200 eV for the response, and the DFT code's own corrections for that cutoff and for the mesh. It takes the whole slab, without spin, in a cell 24 Å high, with a shifted 2×2 mesh, and the free adsorbate in a box. The slab has Fermi–Dirac smearing of 0.1 eV.", "the functionals": "Plane-wave PAW DFT, with a dipole correction and Gaussian smearing of 0.2 eV, extrapolated to none. r²SCAN+rVV10 relaxed the slabs at a cutoff of 570 eV with a shifted 2×2 mesh, and their energies are single points with a shifted 4×4 mesh. rev-vdW-DF2 and vdW-DF2 each relaxed the lowest structure and its references again, with no search of its own (so a looser form may be lower in it) and with the slab scaled to its own lattice, at 510 eV (570 for vdW-DF2). The free adsorbate is in a box, at Γ with 0.01 eV of smearing, relaxed from a conformer that the learned potential OrbMol chose. The DFT code's cutoffs are the middle of a smooth edge, and its single points have its search for lower electronic states. The slab's runs have no spin."}, "known_errors": {"beyond DFT": "This sort of face and adsorbate is unchecked against measurements. Against 16 measured energies of NH₃ and small organic molecules on Cu, Ag, Au and Pt, RPA erred by 0.12 eV (18%) on average, and missed our marks for changes between like cases; r²SCAN+rVV10 erred by 0.22 eV (31%) in the same cases. In tests of convergence alone, a finer mesh or a higher response cutoff moved the RPA by 0.01 eV (1%) on average.", "the functionals": "Against 16 measured energies of NH₃ and small organic molecules on Cu, Ag, Au and Pt, r²SCAN+rVV10 failed our check. It missed them by 0.22 eV on average (31% of their mean), always binding too strongly, and changes between like cases by 0.22 eV (42%). The other methods' errors in the energies were 11% in rev-vdW-DF2, 34% in vdW-DF2 and 55% in RPBE (4 cases). None of those adsorbates had In. Against the RPA on its own structures, on Cu, Ru, Mo and TiN, r²SCAN+rVV10 bound molecules more strongly by 0.42 eV on average (44%, in 38 cases), and atoms and radicals by 0.45 eV (12%, in 17). rev-vdW-DF2 did so by 21% and 13%. In 70 random cases, two searches that were at least as thorough as this one differed by over 0.05 eV in five (by up to 1.2 eV, or about 50%), and in a sixth only one of them found a minimum with the molecule whole. So a lower structure is missed in a few per cent or more. In 25 cases, 1.3 to 2 times the area moved the energy by 0.02 eV on average (1%), and 0.19 at most. On ten metallic faces two more held layers moved CO's and O's energies by 0.06 eV on average (2%), and by 0.13 at most."}, "notes": ["In r²SCAN+rVV10 the search also met a lower product of a reaction, so the whole adsorbate is at best metastable."], "adsorption_energy_eV": {"RPA": -0.65, "r²SCAN+rVV10": -1.14, "rev-vdW-DF2": -0.83, "vdW-DF2": -0.55}, "agreement": "All the methods agree on the sign.", "structure": {"about": "In Å, from the slab's nearest atom, with z along the outward normal.", "cell_ang": [[10.07, 0.0, 0.0], [-5.035, 8.721, 0.0], [0.0, 0.0, 27.0]], "adsorbate": ["In -1.24 0.72 2.42", "C -1.27 2.87 2.95", "H -2.18 3.39 2.62", "H -0.40 3.43 2.61", "H -1.26 2.86 4.04", "C -3.11 -0.34 2.95", "H -3.09 -0.33 4.05", "H -3.14 -1.38 2.62", "H -4.01 0.18 2.63", "C 0.61 -0.33 3.03", "H 1.51 0.19 2.71", "H 0.57 -0.32 4.12", "H 0.64 -1.37 2.69"], "nearest_atoms_of_the_slab": ["Cu 0.00 0.00 0.00", "Cu -1.27 2.19 0.01", "Cu -2.53 0.00 0.02", "Cu 0.00 4.37 -0.02", "Cu -3.79 -2.18 -0.02", "Cu -2.53 4.37 -0.02", "Cu -5.05 0.00 -0.02", "Cu 1.26 -2.18 -0.02", "Cu 2.52 0.00 -0.02", "Cu -3.79 2.19 -0.02", "Cu -1.26 -2.19 -0.02", "Cu 1.26 2.19 -0.02"]}, "run_times": ["the RPA on PBEsol's orbitals, in the DFT code (77 atoms): 133 s on one H200.", "the RPA on PBEsol's orbitals, in the DFT code (64 atoms): 138 s on one H100.", "the RPA on PBEsol's orbitals, for the free adsorbate, in the DFT code (13 atoms): 40 s on one H200."]}